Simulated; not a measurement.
{"formula": "TlBiSe2", "space_group": "R-3m", "property": "refractive index and optical absorption", "method": {"name": "r²SCAN+rVV10 by independent particles, moved to HSE06's gap, without excitons, local fields, phonons or spin–orbit coupling", "program": "dft", "known_error": "In our test on PbTe, whose gap spin–orbit coupling nearly closes, this method falsely made it a solar cell of 28% efficiency."}, "notes": ["If p, d or f levels of Tl and Bi form a band edge, spin–orbit coupling mixes them, which can brighten a weak or forbidden transition, though not one that parity forbids, and can shrink the spread between polarisations.", "The onsets share the error of HSE06's gap. In our tests on 56 compounds of Tl, Pb or Bi, HSE06 without spin–orbit coupling missed the measured gap by 0.5 eV on average, and was usually too wide.", "The remaining notes are on the crystal's structure and ground state.", "The ground state's two gaps alone don't show whether spin–orbit coupling has inverted the bands.", "Without spin–orbit coupling, the gap in r²SCAN+rVV10 of a compound of Pb, Bi or Po can be far wider than the real one, as it is in PbTe and Bi₂Te₃.", "With spin–orbit coupling a gap in r²SCAN+rVV10 is usually too narrow, unless the bands are inverted, so it needn't be nearer the real one than the gap without."], "caution": "Some of these results are doubtful; see the notes after them.", "structure": {"cell": {"a": 4.248, "c": 22.634}, "sites": [["Tl", "3a", 0, 0, 0], ["Bi", "3b", 0, 0, 0.5], ["Se", "6c", 0, 0, 0.2396]], "relaxed_in": "r²SCAN+rVV10", "starting_structure": "a calculated one from the Materials Project"}, "values": {"refractive_index_at_long_wavelengths": 4.08, "electronic_permittivity": 16.7, "refractive_index_at_589_nm": 5.29, "refractive_index_at_589_nm_by_polarisation": {"across c": 5.39, "along c": 5.09}, "birefringence_at_long_wavelengths": 0.087, "birefringence_at_589_nm": 0.293, "abbe_number": null, "onset_of_direct_absorption_at_1_per_μm_eV": 0.99, "onset_above_band_gap_eV": 0.49, "onset_of_direct_absorption_at_10_per_μm_eV": 1.74, "direct_absorption_at_589_nm_per_μm": 22, "efficiency_of_an_ideal_solar_cell_0.5_μm_thick_by_direct_absorption_percent": 11.4}, "ground_state": {"method": "r²SCAN+rVV10", "program": "dft", "energy_above_hull_meV_per_atom": 0, "magnetic_order": "none"}, "notes_on_the_results": {"notes": ["Spin–orbit coupling takes much of HSE06's gap, so this spectrum, which lacks it, may be far from the real one.", "Every transition is moved up by 0.15 eV, which makes the least direct gap 0.50 eV, as in HSE06. That is also its band gap.", "The transition across r²SCAN+rVV10's least direct gap, at Γ, is weak: its Kane energy 2|p|²/m is 0.91 eV, as a mean over polarisations (0.00 across c and 2.7 along c). The first transition at that point whose mean Kane energy is 1 eV or more lies 1.37 eV higher.", "Direct absorption that is under 1 per μm, but can still matter in a thick piece, begins at the least direct gap of 0.50 eV.", "Some polarisation reaches 1 per μm at 0.90 eV, and at 1.00 eV all of them do, a spread of 0.09 eV. By axis, it is first reached at 1.00 eV across c and 0.90 eV along c.", "Up to 7 eV, the mean ε₂, smoothed, has a peak of 42 at 3.0 eV.", "Light of 589 nm lies above the direct gap, so the index there is the real part of a complex one, which we haven't tested and which can change fast with the wavelength. The mean index rises by 0.6647 from 656 to 486 nm, for an Abbe number of 6.5, which doesn't count, since the crystal absorbs at or near those wavelengths.", "Sunlight (AM1.5G) offers 66.7 mA/cm² above the band gap of 0.50 eV, of which a film 500 nm thick on a mirror, with no reflection at its front, absorbs 52.7. With only the radiative loss of a perfect absorber with that gap, a film's efficiency would be 11.4%.", "Spin–orbit coupling, which is left out, narrows the least direct gap by 0.38 eV, and may move the onsets by as much. A solar cell's efficiency could be far from this one.", "Spin–orbit coupling may invert these bands, which would make this spectrum's edge false."]}, "run_times": {"this_property": ["HSE06 single point with band energies (4 atoms, 196 k-points, bands at 2 k-points): 17 s on 16 vCPUs (AMD EPYC).", "r²SCAN+rVV10 single point with independent-particle optics, 2 runs (4 atoms, 338 k-points): 11 s (1 k-point for the optics, 6 empty bands) and 21 min (22 empty bands) on 4 vCPUs (AMD EPYC).", "Together these used 90 vCPU-minutes."]}}